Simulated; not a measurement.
{"material": "amorphous Hf₆₅Al₃₀Sr₅ oxide", "family": "amorphous high-κ oxides", "design": {"base": "Hf", "second": "Al", "second_percent": 30, "third": "Sr", "third_percent": 5, "fourth": null, "fourth_percent": 0, "nitrogen": 0}, "nominal_atomic_percent": {"Al": 10.71, "Hf": 23.21, "O": 64.29, "Sr": 1.79}, "method": "One cell of this glass, which learned potentials quenched from the melt and DFT then relaxed. One cell's values scatter about the glass's. Springs kept the hot anions from pairing. So fast a quench leaves more disorder than a real glass has, and the composition may really crystallise or unmix. VASP then calculated the cells in r²SCAN+rVV10 at one k-point, without spin. A cell counts as relaxed if no force is over 0.15 eV/Å. A learned potential proposes how the ions follow a strain or a field, and directions in which it slides are pinned. That can leave one cell's modulus a fifth too high. The moduli are Voigt's averages, an upper bound. Neighbours are counted within 1.32 times the cation's usual distance to its three nearest anions, and their means are over the cations. The mean bond length averages each kind of bond's median. The formation energy is from the elements' crystals and molecules, whose runs had their own cutoff and k-meshes, with no correction. The electrons' responses are plain r²SCAN's. The spectrum is of independent electrons on a finer mesh, with the empty bands raised by HSE06's shift. Tauc's line is fitted where α is 30,000 to 200,000 per cm, and no gap is given where it ends well below the cells' lowest transitions. The index is at 633 nm, from ε∞ in a finite field, with that spectrum's dispersion.", "check_against_measurements": {"summary": "Against measurements on dense films and bulk glasses of oxides and oxynitrides, this method's mean error, and its root-mean-square error in a change, were: density 1% low and 5% (45 cases); Young's modulus 18% low and 21% (29 cases); index 1% high and 3% (34 cases); dielectric constant κ 3% low and 37% (76 cases); Tauc gap 13% low and 23% (31 cases, and 1 with no value). Over amorphous materials of all sorts, they were 1% high and 2% for 50 bond lengths, and 1% high and 13% for 53 coordination numbers. No formation energy or thermal conductivity was compared.", "properties": {"density": {"bar": "met", "least_change_taken_as_resolved": "12%"}, "Young's modulus": {"bar": "missed, with an error in a change of 21% (23% among films), against a bar of 11% and 64% for predicting no change", "least_change_taken_as_resolved": "26%"}, "refractive index": {"bar": "missed, with an error in a change of 4.1% among films, against a bar of 3.5% and 19% for predicting no change", "least_change_taken_as_resolved": "7%"}, "dielectric constant κ": {"bar": "missed, with an error in a change of 37% (45% among films), against a bar of 15% and 90% for predicting no change", "least_change_taken_as_resolved": "57%"}, "Tauc gap": {"bar": "missed, with an error in a change of 23%, against a bar of 9% and 39% for predicting no change", "least_change_taken_as_resolved": "26%"}, "mean bond length": {"bar": "missed, with an error in a change of 2.7% among films, against a bar of 2% and 22% for predicting no change", "least_change_taken_as_resolved": "4%"}, "mean coordination number": {"bar": "missed, with an error in a change of 13% (15% among films), against a bar of 10% and 69% for predicting no change", "least_change_taken_as_resolved": "17%"}}}, "atoms_in_the_cell": {"Al": 10, "Hf": 23, "O": 63, "Sr": 2}, "density_g_per_cm3": 7.768, "youngs_modulus_gpa": 152.59, "mean_coordination": 6.114, "mean_bond_length_angstrom": 2.089, "formation_energy_ev_per_atom": -3.566, "static_dielectric_constant": 15.83, "refractive_index": 1.981, "tauc_gap_ev": 5.525, "bulk_modulus_gpa": 124.053, "shear_modulus_gpa": 58.915, "electronic_dielectric_constant": 3.821, "hse06_gap_between_levels_at_gamma_ev": 5.397, "failures": [], "structure_from_the_learned_potential": {"cubic_cell_side_angstrom": 10.602, "positions_angstrom": {"Al": [[6.5, 8.454, 7.208], [9.041, 6.756, 7.917], [0.849, 8.85, 4.272], [5.715, 10.054, 9.937], [7.517, 2.368, 6.243], [0.141, 0.901, 5.792], [2.677, 4.898, 2.105], [8.026, 0.449, 1.103], [9.205, 7.019, 4.643], [9.369, 8.528, 1.821]], "Hf": [[8.343, 10.343, 4.605], [0.094, 2.887, 0.917], [5.339, 0.173, 5.609], [4.356, 2.509, 7.556], [8.501, 5.224, 1.566], [6.477, 7.961, 2.585], [4.139, 7.929, 4.684], [7.579, 2.591, 3.211], [8.768, 4.013, 9.065], [3.477, 8.083, 0.991], [2.953, 1.743, 10.434], [4.747, 0.267, 2.265], [5.749, 3.392, 0.675], [1.269, 3.911, 8.371], [1.377, 6.892, 7.104], [6.408, 6.848, 9.517], [3.633, 5.208, 9.868], [2.6, 2.383, 3.702], [0.904, 10.223, 0.958], [6.804, 5.399, 5.826], [0.442, 7.004, 10.434], [3.423, 4.69, 5.742], [2.464, 10.367, 8.091]], "O": [[10.362, 2.756, 9.25], [9.04, 1.383, 6.007], [4.04, 0.932, 4.02], [2.992, 10.006, 1.685], [4.325, 7.084, 10.092], [0.282, 9.076, 2.616], [8.051, 8.205, 8.094], [2.55, 9.007, 4.384], [10.144, 5.074, 7.928], [8.633, 6.367, 6.171], [2.356, 8.479, 7.57], [4.404, 7.424, 2.675], [3.298, 4.438, 3.735], [4.089, 0.134, 9.685], [9.29, 3.358, 2.38], [7.808, 9.316, 1.648], [7.738, 3.593, 0.148], [6.826, 1.324, 4.671], [5.779, 8.747, 8.825], [8.855, 5.738, 3.529], [4.974, 8.84, 6.216], [1.552, 1.533, 1.532], [6.201, 6.596, 7.378], [3.179, 2.713, 5.666], [5.307, 4.122, 6.197], [1.455, 4.773, 6.396], [8.424, 8.364, 3.798], [5.687, 9.583, 3.711], [3.845, 0.552, 6.885], [3.111, 6.67, 5.785], [0.902, 1.929, 4.604], [9.742, 6.872, 1.44], [9.746, 0.966, 0.672], [2.19, 6.31, 1.14], [7.707, 3.647, 7.478], [1.782, 5.932, 9.0], [4.067, 2.082, 1.597], [4.141, 4.604, 1.141], [1.511, 0.357, 9.823], [5.681, 4.988, 9.735], [4.673, 2.68, 9.635], [6.665, 4.155, 2.371], [10.005, 8.957, 0.166], [5.36, 9.222, 0.991], [7.795, 3.662, 4.96], [0.3, 7.35, 5.138], [7.194, 9.775, 6.152], [6.098, 1.563, 7.013], [10.306, 9.993, 4.993], [3.463, 4.414, 7.943], [0.759, 0.297, 7.256], [6.974, 6.695, 1.084], [1.323, 3.815, 2.469], [2.037, 3.656, 10.353], [10.137, 4.803, 0.264], [6.116, 6.737, 4.47], [7.253, 0.271, 10.079], [10.539, 7.592, 8.418], [2.466, 2.11, 8.337], [6.505, 1.474, 1.697], [8.272, 5.999, 9.372], [1.784, 8.49, 0.004], [8.609, 0.801, 2.939]], "Sr": [[10.329, 4.128, 4.636], [9.318, 10.246, 8.745]]}}, "structure_relaxed_by_dft": {"cubic_cell_side_angstrom": 10.591, "positions_angstrom": {"Al": [[6.478, 8.437, 7.199], [9.025, 6.737, 7.927], [0.853, 8.838, 4.275], [5.707, 10.049, 9.914], [7.516, 2.363, 6.227], [0.146, 0.897, 5.778], [2.676, 4.909, 2.107], [8.018, 0.446, 1.1], [9.19, 7.01, 4.642], [9.354, 8.519, 1.836]], "Hf": [[8.332, 10.329, 4.596], [0.089, 2.884, 0.921], [5.324, 0.177, 5.593], [4.372, 2.505, 7.559], [8.489, 5.224, 1.561], [6.465, 7.95, 2.58], [4.132, 7.913, 4.677], [7.579, 2.588, 3.205], [8.762, 4.0, 9.058], [3.469, 8.077, 0.972], [2.937, 1.753, 10.428], [4.744, 0.266, 2.251], [5.743, 3.401, 0.681], [1.269, 3.9, 8.364], [1.367, 6.875, 7.1], [6.408, 6.855, 9.51], [3.637, 5.185, 9.846], [2.618, 2.393, 3.696], [0.905, 10.209, 0.96], [6.806, 5.391, 5.807], [0.436, 6.992, 10.428], [3.429, 4.682, 5.748], [2.467, 10.361, 8.088]], "O": [[10.358, 2.752, 9.255], [9.036, 1.379, 5.993], [4.057, 0.942, 4.01], [2.987, 10.002, 1.676], [4.322, 7.067, 10.076], [0.293, 9.054, 2.615], [8.0, 8.164, 8.149], [2.552, 9.014, 4.385], [10.133, 5.076, 7.93], [8.623, 6.372, 6.179], [2.337, 8.474, 7.558], [4.391, 7.425, 2.668], [3.294, 4.453, 3.736], [4.09, 0.157, 9.672], [9.283, 3.364, 2.379], [7.795, 9.311, 1.648], [7.741, 3.59, 0.159], [6.829, 1.319, 4.672], [5.735, 8.742, 8.805], [8.815, 5.729, 3.536], [4.965, 8.837, 6.203], [1.549, 1.532, 1.523], [6.19, 6.575, 7.359], [3.18, 2.71, 5.654], [5.317, 4.107, 6.193], [1.455, 4.754, 6.399], [8.427, 8.35, 3.773], [5.686, 9.578, 3.696], [3.845, 0.561, 6.882], [3.092, 6.658, 5.772], [0.905, 1.919, 4.581], [9.719, 6.865, 1.441], [9.732, 0.966, 0.674], [2.169, 6.326, 1.161], [7.704, 3.634, 7.466], [1.781, 5.924, 8.991], [4.057, 2.091, 1.607], [4.132, 4.613, 1.145], [1.512, 0.361, 9.814], [5.688, 4.98, 9.73], [4.66, 2.696, 9.636], [6.653, 4.153, 2.376], [9.994, 8.942, 0.176], [5.351, 9.214, 0.973], [7.8, 3.657, 4.952], [0.302, 7.333, 5.126], [7.203, 9.735, 6.145], [6.102, 1.557, 7.001], [10.297, 9.971, 4.996], [3.464, 4.403, 7.925], [0.766, 0.301, 7.246], [6.962, 6.688, 1.078], [1.334, 3.808, 2.463], [2.04, 3.665, 10.344], [10.133, 4.8, 0.26], [6.103, 6.747, 4.468], [7.248, 0.267, 10.063], [10.516, 7.587, 8.407], [2.469, 2.111, 8.329], [6.502, 1.474, 1.684], [8.261, 5.974, 9.378], [1.784, 8.484, 10.569], [8.602, 0.802, 2.931]], "Sr": [[10.334, 4.128, 4.625], [9.316, 10.214, 8.734]]}}, "run_times": ["melt and quench on the learned potential PET-MAD-S 1.6 (with VASP's single points, to correct its pressure), 6 runs (98 to 103 atoms): 6,760 to 7,296 s each on 4 vCPUs (AMD EPYC).", "r²SCAN+rVV10 relaxation in VASP, 6 runs (98 to 103 atoms): 274 to 2,003 s each on 16 vCPUs (AMD EPYC, Intel Xeon).", "r²SCAN response to a field in VASP, 4 runs (98 to 101 atoms): 1,526 to 2,131 s each on 16 vCPUs (AMD EPYC).", "r²SCAN+rVV10 force constants in VASP, 4 runs (98 to 101 atoms): 544 to 939 s each on 16 vCPUs (AMD EPYC, Intel Xeon).", "r²SCAN+rVV10 elastic constants in VASP, 6 runs (98 to 103 atoms): 772 to 1,251 s each on 16 vCPUs (AMD EPYC, Intel Xeon).", "HSE06 levels in VASP, 4 runs (98 to 101 atoms): 195 to 324 s each on 16 vCPUs (AMD EPYC).", "r²SCAN optical spectrum in VASP, 4 runs (98 to 101 atoms): 759 to 1,265 s each on 16 vCPUs (AMD EPYC)."]}